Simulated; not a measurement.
{"formula": "MoCl3", "space_group": "P-31c", "property": "phonon spectrum", "method": {"name": "harmonic phonons by finite displacements in r²SCAN+U+rVV10", "program": "The DFT code for the forces and phonopy 4.13 for the interpolation, with our own scripts for the force constants and sums", "known_error": "In our tests of r²SCAN on magnetic insulators, mostly with a U, the highest optical frequency at Γ, without any longitudinal shift, was typically 1% from the measured one and at worst 35% (17 crystals), and the entropy, which lacks the spins' part, up to 22% too low (4)."}, "notes": ["The force constants are from frozen waves at 4 distinct wavevectors, on a superlattice that is at least 12 Å across.", "The LO–TO splitting is from Born charges and ε∞ found by perturbation theory with PBEsol+U, on the crystal as relaxed in PBEsol+U, with a U of 4.38 eV on Mo, so the longitudinal modes and the highest frequency are less sure than the rest.", "The sums over the modes are given whether or not the crystal survives to each temperature, and leave out anharmonicity, thermal expansion and the spins' part.", "An instability between the calculated wavevectors could be missed, as could a weak one to a uniform strain.", "The Debye temperature is that of a Debye spectrum with the same mean frequency, and can lie far from the usual one, which rests on the sound waves.", "The dispersion's lines are in the reciprocal axes of the conventional cell, and run from Γ up to the wave that doubles the primitive cell. A point with * is interpolated, which is least sure for the lowest branches, and can make a real mode imaginary. At ζ = 0 the longitudinal modes have their shift for that direction.", "The remaining notes are on the crystal's structure and ground state.", "r²SCAN+U+rVV10 can choose the wrong magnetic order, or give one to a crystal that really has none."], "caution": "Some of these results are doubtful; see the notes after them.", "structure": {"cell": {"a": 6.193, "c": 11.684}, "sites": [["Mo", "2a", 0, 0, 0.25], ["Mo", "2c", "1/3", "2/3", 0.25], ["Cl", "12i", 0.0106, 0.3335, 0.1293]], "relaxed_in": "r²SCAN+U+rVV10 (U = 2.7 eV on Mo)", "starting_structure": "a measured one from the Crystallography Open Database"}, "values": {"has_imaginary_modes": false, "highest_frequency_cm-1": 344, "optical_frequencies_at_gamma_cm-1": [26, 26, 52, 104, 104, 106, 106, 111, 113, 119, 121, 137, 137, 138, 138, 143, 143, 145, 148, 148, 148, 252, 252, 252, 252, 261, 261, 263, 263, 263, 264, 283, 287, 287, 288, 288, 289, 291, 292, 303, 303, 304, 304, 326, 344], "frequencies_at_zone_boundary_cm-1": {"A": [18, 18, 18, 18, 36, 36, 104, 104, 104, 104, 113, 113, 119, 119, 138, 138, 138, 138, 145, 145, 145, 145, 147, 147, 252, 252, 252, 252, 262, 262, 262, 262, 264, 264, 286, 286, 288, 288, 288, 288, 291, 291, 303, 303, 303, 303, 343, 343], "L": [51, 51, 58, 58, 69, 69, 93, 93, 100, 100, 103, 103, 110, 110, 120, 120, 130, 130, 132, 132, 155, 155, 157, 157, 253, 253, 254, 254, 257, 257, 265, 265, 272, 272, 284, 284, 289, 289, 291, 291, 303, 303, 310, 310, 316, 316, 325, 325], "M": [51, 51, 55, 60, 69, 71, 91, 93, 100, 101, 102, 105, 110, 111, 118, 123, 129, 131, 132, 132, 154, 154, 157, 158, 253, 253, 253, 254, 258, 258, 264, 265, 272, 273, 284, 285, 288, 290, 290, 292, 300, 303, 310, 314, 315, 318, 322, 327]}, "dispersion_cm-1": {"(ζ, 0, 0)": {"ζ = 0": [0, 0, 0, 26, 26, 52, 103, 103, 106, 106, 111, 113, 119, 121, 137, 137, 138, 138, 143, 143, 145, 148, 148, 149, 252, 252, 252, 252, 261, 263, 263, 263, 264, 265, 283, 287, 287, 288, 289, 291, 292, 303, 303, 304, 304, 326, 332, 344], "ζ = 1/4*": [24, 33, 41, 53, 57, 62, 94, 96, 105, 106, 107, 107, 111, 117, 124, 124, 135, 137, 138, 139, 150, 151, 153, 156, 252, 253, 253, 255, 258, 259, 265, 266, 268, 270, 283, 286, 288, 290, 290, 291, 296, 303, 307, 309, 313, 320, 330, 332], "ζ = 1/2": [51, 51, 55, 60, 69, 71, 91, 93, 100, 101, 102, 105, 110, 111, 118, 123, 129, 131, 132, 132, 154, 154, 157, 158, 253, 253, 253, 254, 258, 258, 264, 265, 272, 273, 284, 285, 288, 290, 290, 292, 300, 303, 310, 314, 315, 318, 322, 327]}, "(ζ, ζ, 0)": {"ζ = 0": [0, 0, 0, 26, 26, 52, 103, 103, 106, 106, 111, 113, 119, 121, 137, 137, 138, 138, 143, 143, 145, 148, 148, 149, 252, 252, 252, 252, 261, 263, 263, 263, 264, 265, 283, 287, 287, 288, 289, 291, 292, 303, 303, 304, 304, 326, 332, 344], "ζ = 1/3*": [62, 65, 65, 65, 77, 77, 81, 82, 82, 84, 99, 99, 117, 117, 124, 125, 125, 126, 144, 144, 144, 146, 157, 157, 247, 247, 257, 257, 257, 259, 271, 271, 279, 279, 285, 285, 286, 286, 289, 291, 291, 291, 315, 315, 316, 319, 325, 325], "ζ = 1/2": [51, 51, 55, 60, 69, 71, 91, 93, 100, 101, 102, 105, 110, 111, 118, 123, 129, 131, 132, 132, 154, 154, 157, 158, 253, 253, 253, 254, 258, 258, 264, 265, 272, 273, 284, 285, 288, 290, 290, 292, 300, 303, 310, 314, 315, 318, 322, 327]}, "(0, 0, ζ)": {"ζ = 0": [0, 0, 0, 26, 26, 52, 103, 103, 106, 106, 111, 113, 119, 121, 137, 137, 138, 138, 143, 143, 145, 148, 148, 149, 252, 252, 252, 252, 261, 261, 263, 263, 263, 264, 283, 287, 287, 288, 288, 289, 291, 292, 303, 303, 304, 304, 338, 344], "ζ = 1/4*": [10, 10, 19, 24, 24, 48, 104, 104, 105, 105, 112, 113, 118, 120, 137, 137, 138, 138, 143, 143, 146, 147, 147, 148, 252, 252, 252, 252, 261, 261, 262, 262, 263, 264, 284, 288, 288, 288, 288, 288, 291, 292, 303, 303, 304, 304, 340, 344], "ζ = 1/2": [18, 18, 18, 18, 36, 36, 104, 104, 104, 104, 113, 113, 119, 119, 138, 138, 138, 138, 145, 145, 145, 145, 147, 147, 252, 252, 252, 252, 262, 262, 262, 262, 264, 264, 286, 286, 288, 288, 288, 288, 291, 291, 303, 303, 303, 303, 343, 343]}}, "density_of_states": {"bin_width_cm-1": 20, "percent_of_modes": [0, 2, 6, 4, 5, 13, 9, 10, 0, 0, 0, 0, 12, 9, 15, 10, 4, 0]}, "mean_frequency_cm-1": 195, "mean_frequency_by_element_cm-1": {"Mo": 176, "Cl": 202}, "debye_temperature_of_the_mean_frequency_K": 375, "widest_gap_cm-1": 89, "branch_groups": [{"branches": 24, "range_cm-1": [0, 158], "kinetic_energy_percent": {"Cl": 70, "Mo": 30}}, {"branches": 24, "range_cm-1": [247, 344], "kinetic_energy_percent": {"Cl": 80, "Mo": 20}}], "zero_point_energy_meV_per_atom": 36.3, "vibrational_free_energy_meV_per_atom": {"50 K": 36, "100 K": 32, "200 K": 14, "298 K": -13, "600 K": -141, "1000 K": -369}, "vibrational_entropy_J_per_K_mol_atoms": {"50 K": 3.7, "100 K": 10.6, "200 K": 22.8, "298 K": 31.5, "600 K": 48.2, "1000 K": 60.7}, "isochoric_heat_capacity_J_per_K_mol_atoms": {"50 K": 6.5, "100 K": 13.8, "200 K": 20.7, "298 K": 22.8, "600 K": 24.4, "1000 K": 24.7}, "isochoric_specific_heat_at_298_K_J_per_g_K": 0.452, "mean_on_site_force_constant_N_per_m": {"Mo": 240, "Cl": 102}, "rms_displacement_along_one_axis_at_298_K_Å": {"Mo": 0.112, "Cl": 0.132}, "rms_displacement_along_one_axis_at_0_K_Å": {"Mo": 0.041, "Cl": 0.057}, "rms_displacement_by_axis_at_298_K_Å": {"Mo": {"c": 0.121, "perpendicular to c": 0.108}, "Cl": {"c": 0.136, "perpendicular to c": 0.13}}}, "measured": ["Measured on MoCl3 (phase not stated): heat capacity 94.8 J/(mol K) (298 K).", "Measured on MoCl3 (α, C2/m): heat capacity 94.8 J/(mol K) (298.15 K).", "Measured on MoCl3 (phase not stated): standard entropy 118.16 J/(mol K)."], "ground_state": {"method": "r²SCAN+U+rVV10", "program": "dft", "energy_above_hull_meV_per_atom": 0, "magnetic_order": "antiferromagnetic"}, "notes_on_the_results": {"notes": ["The optical frequencies at Γ are without the shift of the longitudinal modes, which takes none above the highest.", "The zone's boundary is listed only where a wave doubles the cell. The softest mode there has 52% of its kinetic energy on Cl and 48% on Mo, and moves the atoms mostly perpendicular to c.", "The displacements are rough, since they rest on long waves that slide layers, chains or molecules past one another.", "The forces are those of its calculated antiferromagnetic order at 0 K.", "The remaining notes are on the crystal's structure and ground state.", "Its volume ends 9% larger than in the measured structure from which it began, which is beyond the usual error.", "The crystal's relaxation began in space group C2/c with 16 atoms in the primitive cell, and ended within 0.03 Å of the higher symmetry of space group P-31c.", "A U works against bonds between atoms of Mo or W, and favours moments in their place. In this crystal, atoms of Mo or W have moments, and their polyhedra share edges or faces. Not all such neighbours really bond. But if these do, their moments, their couplings and the gap may be false, and a form with shorter bonds may be more stable.", "The gap in r²SCAN+U+rVV10 may be too narrow, but a U on Mo or W can also open a gap in a crystal that is really a metal."]}, "run_times": {"this_property": ["r²SCAN+U+rVV10 single point (16 atoms, 32 k-points, spin-polarised): 29 s on 4 vCPUs (AMD EPYC).", "r²SCAN+U+rVV10 single point, 39 runs (spin-polarised): from 15 s (16 atoms, 32 k-points) to 36 s (32 atoms, 16 k-points) on 16 vCPUs (AMD EPYC), summing to 18 min.", "PBEsol+U single point (16 atoms, 32 k-points, spin-polarised): 16 s on 4 vCPUs (AMD EPYC).", "PBEsol+U relaxation, 3 runs (16 atoms, spin-polarised): from 8 s (24 k-points, 2 steps) to 23 s (32 k-points, 8 steps) on 16 vCPUs (AMD EPYC), summing to 52 s.", "PBEsol+U single point with band energies, 3 runs (16 atoms, 108 k-points, spin-polarised): from 33 s (bands at 70 k-points) to 54 s (bands at 102 k-points) on 16 vCPUs (AMD EPYC), summing to 2.1 min.", "PBEsol+U DFPT permittivity and Born charges with their ground state (16 atoms, 24 k-points, further k-points of its own for the field's response, spin-polarised): 32 s on 16 vCPUs (AMD EPYC).", "phonopy, phonon spectrum and thermal properties from given force constants (16 atoms): 4 s on 4 vCPUs (AMD EPYC).", "phonopy, phonon density of states from given force constants (16 atoms): 3 s on 4 vCPUs (AMD EPYC).", "phonopy, phonon dispersion from given force constants (16 atoms): 2 s on 4 vCPUs (AMD EPYC).", "Together these used 5.7 vCPU-hours."]}}